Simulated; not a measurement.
{"formula": "SrNiRhAl5", "space_group": "Imm2", "property": "plasma frequency and Fermi velocity", "method": {"name": "r²SCAN", "program": "The DFT code and BoltzTraP2 26.3.1", "known_error": "In our tests on 28 metals, its plasma frequencies missed the measured ones by 13% in the median and were mostly too high, most of all in the magnets Fe and FeSn, at 1.7 and 2.6 times the measured."}, "notes": ["BoltzTraP2 interpolated the bands from 645 irreducible k-points. The sums over the Fermi surface are at 300 K, without spin–orbit coupling. The plasma frequency is Drude's, unscreened. All electrons are taken to have one mean free path λ, which isn't calculated. Correlations that make electrons heavier are left out."], "values": {"plasma_frequency_eV": 4.64, "rms_fermi_velocity_1e5_m_per_s": 6.09, "resistivity_times_mean_free_path_1e-16_ohm_m2": 14.6, "lowest_plasma_frequency_eV": 3.71, "highest_plasma_frequency_eV": 5.45, "resistivity_times_mean_free_path_along_best_axis_1e-16_ohm_m2": 11.0, "resistivity_times_mean_free_path_along_worst_axis_1e-16_ohm_m2": 20.9}, "structure": {"cell": {"a": 4.051, "b": 7.189, "c": 9.919}, "sites": [["Sr", "2a", 0, 0, 0], ["Ni", "2b", 0, 0.5, 0.2368], ["Rh", "2b", 0, 0.5, 0.7717], ["Al", "2b", 0, 0.5, 0.0088], ["Al", "4d", 0, 0.1841, 0.6669], ["Al", "4d", 0, 0.1928, 0.3396]], "relaxed_in": "r²SCAN", "starting_structure": "a calculated one from the Open Quantum Materials Database"}, "ground_state": {"method": "r²SCAN", "program": "dft", "energy_above_hull_meV_per_atom": 26, "magnetic_order": "none"}, "notes_on_the_results": {"notes": ["The plasma frequency is 5.45 eV along a, 4.58 along c and 3.71 along b, with a root mean square of 4.64. On their own k-mesh, these sums have 0.40 states per eV and atom at the Fermi level.", "The resistivity times λ is 11.0 × 10⁻¹⁶ Ω m² along a, 15.1 along c and 20.9 along b, with a harmonic mean of 14.6."]}, "run_times": {"this_property": ["r²SCAN single point with band energies (8 atoms, 288 k-points, bands at 98 k-points): 19 s on 4 vCPUs (AMD EPYC).", "r²SCAN single point with band energies, 4 runs (8 atoms, 288 k-points): from 12 s (bands at 244 k-points) to 36 s (bands at 645 k-points) on 16 vCPUs, summing to 78 s.", "BoltzTraP2, band interpolation and Boltzmann transport, 3 runs (8 atoms, 5 bands): from 6 s (98 irreducible k-points) to 8 s (645 irreducible k-points) on 4 vCPUs (AMD EPYC), summing to 21 s.", "Together these used 23 vCPU-minutes."]}}